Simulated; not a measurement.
{"formula": "Na2TiGeO5", "space_group": "P4/nmm", "property": "electric field gradients and quadrupole couplings", "method": {"name": "r²SCAN", "program": "dft", "known_error": "In our tests on 74 crystals, 83 quadrupole couplings of various elements lay typically 10% from the measured ones, and within 25% four times in five, though small ones can be far off."}, "notes": ["The gradients are for atoms at rest. Vzz is the tensor's principal value of largest size. A coupling is the size of eQVzz/h, for the isotope's tabulated quadrupole moment Q (Stone, IAEA, INDC(NDS)-0833, 2021). A site's number counts its element's sites in the structure's order.", "The remaining notes are on the crystal's structure and ground state.", "In a wide-gap oxide of Ti, V, Nb, Ta, Mo or W, the gap in r²SCAN is typically 0 to 15% below the measured edge of absorption, by our tests."], "caution": "Some of these results are doubtful; see the notes after them.", "values": {"sites": {"Na": {"Vzz_1e21_V_per_m2": -1.93, "asymmetry": 0.96, "Vzz_axis": "at 36° to its shortest bond (to O)", "isotope": "23Na", "quadrupole_coupling_size_MHz": 4.84, "highest_NQR_line_MHz": 2.77}, "Ti": {"Vzz_1e21_V_per_m2": 1.33, "asymmetry": 0.0, "isotope": "49Ti", "quadrupole_coupling_size_MHz": 7.97, "highest_NQR_line_MHz": 1.71}, "Ge": {"Vzz_1e21_V_per_m2": 2.17, "asymmetry": 0.0, "isotope": "73Ge", "quadrupole_coupling_size_MHz": 10.3, "highest_NQR_line_MHz": 1.72}, "O1": {"Vzz_1e21_V_per_m2": -0.97, "asymmetry": 0.0, "isotope": "17O", "quadrupole_coupling_size_MHz": 0.6, "highest_NQR_line_MHz": 0.18}, "O2": {"Vzz_1e21_V_per_m2": 9.17, "asymmetry": 0.5, "isotope": "17O", "quadrupole_coupling_size_MHz": 5.68, "highest_NQR_line_MHz": 1.63}}}, "structure": {"origin_choice": 2, "cell": {"a": 6.643, "c": 5.139}, "sites": [["Na", "4d", 0, 0, 0], ["Ti", "2c", 0.25, 0.25, 0.4272], ["Ge", "2b", 0.75, 0.25, 0.5], ["O", "2c", 0.25, 0.25, 0.7591], ["O", "8i", 0.25, 0.534, 0.3047]], "relaxed_in": "r²SCAN", "starting_structure": "a measured one from the Crystallography Open Database"}, "ground_state": {"method": "r²SCAN", "program": "dft", "energy_above_hull_meV_per_atom": 0, "magnetic_order": "none"}, "notes_on_the_results": {"notes": ["Where the asymmetry is near 1, Vzz's sign and axis say little."]}, "run_times": {"this_property": ["r²SCAN single point with electric field gradients (18 atoms, 160 k-points): 16 s on 4 vCPUs (AMD EPYC)."]}}